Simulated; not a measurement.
{"formula": "C14H12F2N4O4", "space_group": "Cc", "property": "relaxed structure and formation energy", "method": {"name": "r²SCAN+rVV10", "program": "dft", "known_error": "On molecular and organic crystals with hydrogen in our tests, none with a Hubbard U, it put 14 formation energies 0.1 eV per atom below their measured enthalpies, and made volumes 5% too small, on average. Its competing phases and elements may have used any of our builds. Put on one zero, their energies agreed within 0.13 meV per atom in nine of ten, but about one magnetic run in fifty ended in another state."}, "notes": ["The hull is built from a list of measured and predicted phases of these elements, in the same method. Most of those were relaxed by a learned potential and then loosely by DFT, which in a few left the potential's cell as it was.", "The formation energy leaves out zero-point energy, which matters with so much hydrogen, and in our tests those of compounds rich in N–H bonds lay 0.06 to 0.19 eV per atom below their measured enthalpies.", "The cohesive energy is relative to free atoms, and not to free molecules.", "An organic compound can lie far above the hull and still keep, since its bonds change only over high barriers.", "The groups are judged by their atoms' distances, and leave out bonds to metals.", "A label such as C1 counts that element's sites, in the structure's order.", "The formation energy is relative to graphite, H₂ molecules, O₂ molecules, N₂ molecules and F₂ molecules.", "Our list of phases has no other structure of this formula, so none was compared.", "In a crystal of molecules, the gap in r²SCAN+rVV10 was typically 35 to 45% narrower than by G₀W₀ in our tests."], "values": {"formation_energy_eV_per_atom": -0.362, "energy_above_hull_meV_per_atom": 269, "cohesive_energy_eV_per_atom": 5.04, "band_gap_eV": 3.62, "gap_is_direct": true, "least_direct_gap_eV": 3.62, "density_g_per_cm3": 1.61, "volume_Å3_per_atom": 9.72, "magnetic_order": "none", "covalent_groups_of_non_metals_per_formula_unit": {"C14H12F2N4O4": 1}, "dimensions_of_bonding": 0, "is_polar": true, "nearest_neighbours_Å": {"H–N": 1.02, "C–H": 1.08, "C–O": 1.22, "C–N": 1.33, "C–F": 1.34, "C–C": 1.38}, "neighbours": {"C1, C4 and C9": "1 N at 1.33 to 1.37 Å, 1 O at 1.22 to 1.34 Å and 1 C at 1.39 to 1.49 Å", "C2": "1 O at 1.22 Å and 2 N at 1.38 Å", "C3": "3 C (2 at 1.39 and 1 at 1.49 Å)", "C5": "3 N (1 at 1.33, 1 at 1.34 and 1 at 1.38 Å)", "C6 and C12": "3 H at 1.09 Å and 1 O at 1.44 to 1.45 Å", "C7, C8, C10 and C14": "1 H at 1.08 Å and 2 C at 1.38 to 1.39 Å (C–C–C 115 to 121°)", "C11 and C13": "1 F at 1.34 to 1.35 Å and 2 C at 1.38 to 1.39 Å", "H1, H2, H3, H4, H5, H7, H8, H9, H11 and H12": "1 C at 1.08 to 1.09 Å", "H6": "1 N at 1.03 Å, facing 1 N at 1.80 Å (N–H···N 138°)", "H10": "1 N at 1.02 Å, facing 1 O at 2.01 Å (N–H···O 179°)", "O1 and O2": "2 C at 1.33 to 1.45 Å (117 to 119° apart)", "O3 and O4": "1 C at 1.22 Å", "N1 and N3": "1 H at 1.02 to 1.03 Å and 2 C at 1.37 to 1.38 Å (C–N–C 128 to 131°)", "N2 and N4": "2 C at 1.33 to 1.34 Å (116° apart)", "F1 and F2": "1 C at 1.34 to 1.35 Å"}, "lowest_mixture_of_other_formulas": [{"formula": "C", "share_of_atoms": 0.319}, {"formula": "NH4HCO3", "space_group": "Pccn", "share_of_atoms": 0.208, "formation_energy_eV_per_atom": -0.965, "structure_is_from": "the Materials Project"}, {"formula": "C3H3O3N3", "space_group": "C2/c", "share_of_atoms": 0.194, "formation_energy_eV_per_atom": -0.711, "structure_is_from": "the Materials Project"}, {"formula": "NH4F", "space_group": "P-43m", "share_of_atoms": 0.167, "formation_energy_eV_per_atom": -0.962, "structure_is_from": "our own calculations"}, {"formula": "NH4HF2", "space_group": "Pmna", "share_of_atoms": 0.111, "formation_energy_eV_per_atom": -1.183, "structure_is_from": "the Materials Project"}], "energy_above_that_mixture_meV_per_atom": 269}, "structure": {"cell": {"a": 7.716, "b": 30.606, "c": 6.342, "beta": 110.91}, "sites": [["C", "4a", 0, -0.0001, 0], ["C", "4a", 0.0099, 0.4223, 0.2569], ["C", "4a", 0.0224, 0.3253, 0.2881], ["C", "4a", 0.1903, 0.3537, 0.3531], ["C", "4a", 0.1885, 0.493, 0.3551], ["C", "4a", 0.1914, 0.0639, 0.0866], ["C", "4a", 0.2187, 0.2318, 0.6711], ["C", "4a", 0.2452, 0.2019, 0.8453], ["C", "4a", 0.3043, 0.4385, 0.9083], ["C", "4a", 0.3412, 0.234, 0.5554], ["C", "4a", 0.3955, 0.174, 0.8987], ["C", "4a", 0.4147, 0.3657, 0.9535], ["C", "4a", 0.4903, 0.2056, 0.6177], ["C", "4a", 0.4845, 0.4547, 0.9912], ["H", "4a", 0.1075, 0.0655, 0.5463], ["H", "4a", 0.1011, 0.2538, 0.6256], ["H", "4a", 0.1199, 0.0782, 0.19], ["H", "4a", 0.1374, 0.0772, 0.9163], ["H", "4a", 0.1508, 0.1995, 0.9366], ["H", "4a", 0.2903, 0.4166, 0.4102], ["H", "4a", 0.325, 0.2577, 0.4231], ["H", "4a", 0.3399, 0.0693, 0.1633], ["H", "4a", 0.3509, 0.3336, 0.9231], ["H", "4a", 0.4102, 0.0162, 0.7092], ["H", "4a", 0.4982, 0.3692, 0.132], ["H", "4a", 0.5009, 0.3701, 0.851], ["O", "4a", 0.1708, 0.0169, 0.0796], ["O", "4a", 0.2629, 0.3961, 0.8886], ["O", "4a", 0.3457, 0.3379, 0.4109], ["O", "4a", 0.3571, 0.0936, 0.6607], ["N", "4a", 0.0313, 0.4671, 0.2781], ["N", "4a", 0.1546, 0.4644, 0.8394], ["N", "4a", 0.1705, 0.3983, 0.3515], ["N", "4a", 0.3544, 0.4734, 0.4336], ["F", "4a", 0.1086, 0.2927, 0.0051], ["F", "4a", 0.4233, 0.1452, 0.067]], "relaxed_in": "r²SCAN+rVV10", "before_relaxation": {"source": "a measured one from the Crystallography Open Database", "space_group": "Cc", "cell": {"a": 7.687, "b": 31.097, "c": 6.743, "beta": 110.37}, "sites": [["C", "4a", 0, 0.0022, 0], ["C", "4a", 0.0098, 0.4203, 0.2532], ["C", "4a", 0.0107, 0.3253, 0.2985], ["C", "4a", 0.1834, 0.3523, 0.3634], ["C", "4a", 0.1909, 0.4898, 0.3469], ["C", "4a", 0.1971, 0.0641, 0.0923], ["C", "4a", 0.2055, 0.2283, 0.6895], ["C", "4a", 0.2375, 0.2011, 0.8582], ["C", "4a", 0.303, 0.4427, 0.9017], ["C", "4a", 0.3215, 0.2303, 0.5751], ["C", "4a", 0.3897, 0.1747, 0.9096], ["C", "4a", 0.4039, 0.3698, 0.9554], ["C", "4a", 0.4746, 0.2032, 0.6355], ["C", "4a", 0.4822, 0.4581, 0.99], ["H", "4a", 0.0849, 0.0603, 0.5355], ["H", "4a", 0.1006, 0.2467, 0.6439], ["H", "4a", 0.1274, 0.0777, 0.1684], ["H", "4a", 0.1503, 0.0745, 0.9335], ["H", "4a", 0.1565, 0.2004, 0.9351], ["H", "4a", 0.2661, 0.4087, 0.3394], ["H", "4a", 0.2974, 0.2495, 0.4452], ["H", "4a", 0.3262, 0.0708, 0.1476], ["H", "4a", 0.3442, 0.3414, 0.9312], ["H", "4a", 0.43, 0.0217, 0.7048], ["H", "4a", 0.4716, 0.3752, 0.0995], ["H", "4a", 0.4785, 0.3732, 0.8588], ["O", "4a", 0.1716, 0.0182, 0.0842], ["O", "4a", 0.2577, 0.401, 0.88], ["O", "4a", 0.3343, 0.3362, 0.4327], ["O", "4a", 0.3585, 0.0948, 0.6639], ["N", "4a", 0.0346, 0.4641, 0.2677], ["N", "4a", 0.1551, 0.4684, 0.8287], ["N", "4a", 0.1683, 0.3963, 0.3482], ["N", "4a", 0.3574, 0.4708, 0.4312], ["F", "4a", 0.0916, 0.2957, 0.0267], ["F", "4a", 0.4229, 0.1476, 0.0713]]}}, "measured": ["Measured at 298 K: a = 7.687 Å, b = 31.097 Å, c = 6.743 Å and β = 110.37° (Wang et al., Acta Crystallographica E, 2006; COD 2209392). The relaxed volume is 7.4% smaller. In the measured cell, the relaxed fractional coordinates put every atom but H within 0.22 Å of its measured place, and every H within 0.54 Å. A measured place of H is often rough, above all where it was found with X-rays, which hardly see H and put it too near the atom that it is bonded to."], "notes_on_the_results": {"notes": ["DFT reaches this structure both by itself and after a learned potential has taken the relaxation's first steps. No distortion of lower symmetry was looked for, except any that an order of spins or orbitals brings, so the crystal may be unstable against one.", "Its volume ends 7% smaller than in the measured structure from which it began. The calculation leaves out thermal and zero-point expansion.", "The strongest bonds, judged by their lengths, form separate C₁₄H₁₂O₄N₄F₂ groups, and the shortest contact between those is H–O at 1.99 Å. Between atoms other than H it is O–F at 2.97 Å.", "The NH₄F in the mixture lies 11 meV per atom below a measured form, which is in space group P6_3mc (COD 2107259).", "No moments survive from a start with parallel spins.", "The band gap is direct, at the zone-boundary point k = (0.5, 0.5, 0). Here k is in the reciprocal axes of the conventional cell."]}, "run_times": {"relaxation_and_ground_state": ["The learned potential PET-MAD, first guess at the structure, which DFT may not use (72 atoms): 41 s on 4 vCPUs (Intel Xeon).", "r²SCAN+rVV10 single point, 2 runs (72 atoms, spin-polarised): 18 s (12 k-points) and 21 s (15 k-points) on 16 vCPUs (AMD EPYC).", "r²SCAN+rVV10 relaxation, 5 runs (72 atoms): from 20 s (15 k-points, 2 steps) to 1.9 min (12 k-points, 17 steps) on 16 vCPUs, summing to 3.7 min.", "r²SCAN+rVV10 single point with band energies, 2 runs (72 atoms, 15 k-points): 18 s (bands at 20 k-points) and 1.9 min (bands at 54 k-points) on 16 vCPUs.", "Together these used 1.8 vCPU-hours."]}}